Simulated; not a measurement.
{"formula": "ZnCoGeO4", "space_group": "P4_122", "property": "lattice thermal conductivity", "of": {"temperature_K": 300}, "method": {"name": "the phonons' Boltzmann equation with three-phonon, four-phonon and isotope scattering but none by spins, and wave-like tunnelling between branches, on forces from r²SCAN+U", "program": "The DFT code, phono3py 4.13 and FourPhonon 1.3, with our own scripts for the force constants", "known_error": "In our test of r²SCAN near 300 K on 44 crystals that are bonded in three dimensions, it lay typically 13% above single crystals' measured values and 50% above polycrystals', and one in ten was off by a factor of 2. None of those was a metal or a magnet, or held hydrogen."}, "notes": ["The conductivity is a mean over directions, for the perfect lattice as it is at 0 K, whether or not that survives to this temperature.", "The force constants were fitted to the forces in 26 randomly displaced supercells, with Born charges found by perturbation theory with PBEsol+U, on the crystal as relaxed in that, with a U of 3.32 eV on Co.", "The forces are those of the antiferromagnetic state that was calculated, at 0 K. Heat that the spins carry is left out, and so is their scattering of phonons. That scattering would lower the lattice's part, above all where the spins are disordered. In our test at 300 K, MnF₂, MnO and MnTe, and NiO and Fe₂O₃ with a U, came out at 0.7 to 1.4 times their measured conductivities, but Cr₂O₃ at 3.4 times.", "The strongest bonds set the cubic forces' share, which says little of a loosely held atom.", "The carriers' medians are weighted by the heat that each mode carries, and that of the free path needn't be the product of the other two. These medians follow whichever modes still carry the heat, so more scattering can raise them.", "Branches are counted from the lowest at each wavevector.", "The phonons' mesh has 245 wavevectors, and a listed mode's share of the heat is that of all its equivalent wavevectors together. The modes nearest Γ also stand for the longer waves that the mesh misses, so their shares, and those of the lowest frequencies, depend on the mesh.", "Tunnelling between branches is in the conductivity, and is left out of the shares of the heat and of the medians.", "The crystal is taken as perfectly ordered, and any mixing of its elements on one kind of site, as in a solid solution, would usually lower the conductivity, and greatly if their masses differ widely.", "An element's sites are numbered in the order in which the structure lists them.", "The heat capacity and the diffusivity too are the vibrations' alone.", "Wavevectors q are in the reciprocal axes of the conventional cell.", "The remaining notes are on the crystal's structure and ground state.", "In our tests on oxides, the gap in r²SCAN with a U missed measured ones by 0.5 eV on average, and was about as often too wide as too narrow.", "r²SCAN+U can choose the wrong magnetic order, or give one to a crystal that really has none."], "structure": {"cell": {"a": 5.949, "c": 8.215}, "sites": [["Zn", "4c", 0.2511, 0.2511, 0.375], ["Co", "4a", 0, 0.2462, 0], ["Ge", "4b", 0.5, 0.2477, 0], ["O", "8d", 0.0321, 0.2724, 0.7473], ["O", "8d", 0.2709, 0.4794, 0.982]], "relaxed_in": "r²SCAN+U (U = 2.3 eV on Co)", "starting_structure": "a calculated one from the Open Quantum Materials Database"}, "values": {"conductivity_W_per_m_K": 17, "conductivity_by_axis_W_per_m_K": {"a": 17, "b": 17, "c": 17}, "isotopically_pure_conductivity_W_per_m_K": 17, "conductivity_in_100_nm_grains_W_per_m_K": 7.1, "frequency_below_which_heat_is_carried_in_100_nm_grains_cm-1": {"50%": 87, "90%": 202}, "percent_of_heat_by_the_lowest_three_branches_in_100_nm_grains": 69, "lattice_thermal_diffusivity_mm2_per_s": 5.6, "isochoric_heat_capacity_MJ_per_m3_K": 3.0, "heat_carriers": {"median_free_path_nm": 180, "median_speed_km_per_s": 3.6, "median_lifetime_ps": 30, "percent_of_heat_capacity_that_carries_half_the_heat": 0.41}, "frequency_below_which_heat_is_carried_cm-1": {"50%": 64, "90%": 118}, "percent_of_heat_by_frequency_cm-1": {"0 to 40": 20, "40 to 60": 26, "60 to 80": 19, "80 to 100": 18, "100 to 120": 8, "120 to 140": 2, "140 to 160": 1, "160 to 180": 1, "180 to 200": 1, "over 200": 4}, "percent_of_heat_by_branch": {"1": 28, "2": 32, "3": 26, "4": 3, "5": 3, "6": 0, "7 to 84": 8}, "modes_that_carry_the_most_heat": [{"branch": 3, "at": "q = (1/7, 0, 0)", "equivalent_wavevectors": 4, "frequency_cm-1": 58, "speed_km_per_s": 7.0, "lifetime_ps": 58, "percent_of_heat": 7.5}, {"branch": 2, "at": "q = (1/7, 0, 0)", "equivalent_wavevectors": 4, "frequency_cm-1": 33, "speed_km_per_s": 4.0, "lifetime_ps": 160, "percent_of_heat": 6.9}, {"branch": 3, "at": "q = (1/7, 0, 1/5)", "equivalent_wavevectors": 8, "frequency_cm-1": 81, "speed_km_per_s": 6.8, "lifetime_ps": 30, "percent_of_heat": 6.2}, {"branch": 2, "at": "q = (1/7, 0, 1/5)", "equivalent_wavevectors": 8, "frequency_cm-1": 41, "speed_km_per_s": 3.6, "lifetime_ps": 73, "percent_of_heat": 4.2}, {"branch": 1, "at": "q = (0, 0, 1/5)", "equivalent_wavevectors": 2, "frequency_cm-1": 34, "speed_km_per_s": 4.0, "lifetime_ps": 180, "percent_of_heat": 3.8}, {"branch": 1, "at": "q = (1/7, 0, 0)", "equivalent_wavevectors": 4, "frequency_cm-1": 24, "speed_km_per_s": 3.0, "lifetime_ps": 150, "percent_of_heat": 3.5}, {"branch": 2, "at": "q = (0, 0, 1/5)", "equivalent_wavevectors": 2, "frequency_cm-1": 34, "speed_km_per_s": 4.1, "lifetime_ps": 150, "percent_of_heat": 3.3}, {"branch": 3, "at": "q = (1/7, 1/7, 1/5)", "equivalent_wavevectors": 8, "frequency_cm-1": 95, "speed_km_per_s": 6.1, "lifetime_ps": 20, "percent_of_heat": 3.1}], "heat_capacity_weighted_anharmonic_linewidth_percent_of_frequency": 1.4, "cubic_forces_at_classical_thermal_displacements_percent_of_harmonic": 14, "four_phonon_percent_of_heat_carrying_phonons_scattering": 4, "tunnelling_percent_of_conductivity": 3}, "ground_state": {"method": "r²SCAN+U", "program": "dft", "energy_above_hull_meV_per_atom": 0, "magnetic_order": "antiferromagnetic"}, "notes_on_the_results": {"notes": ["The conductivity would be 4% higher without four-phonon scattering, and unchanged in the relaxation-time approximation.", "Our own correction for the longest sound waves, which phono3py's mesh samples poorly, gives 20% of the conductivity.", "The grains' walls are taken to scatter every phonon. The conductivity in grains includes 0.55 W/(m K) of tunnelling, which was calculated again with the walls' scattering added to the modes' widths.", "Tunnelling isn't calculated again for the mean values without four-phonon scattering and with one isotope of each element, but is held at 0.55 W/(m K).", "By the fitted force constants, the lowest optical mode at Γ is 122 cm⁻¹, moving the atoms mostly perpendicular to c, with 52% of its kinetic energy on Zn, 24% on Co, 13% on Ge and 11% on O; and the lowest mode of the waves that double the cell, at Z, is 78 cm⁻¹, moving the atoms mostly perpendicular to c, with 29% of its kinetic energy on Zn, 26% on Co, 24% on Ge and 21% on O (11% on O1). A mode can be low because its atoms are heavy, so these shares needn't show which atom is held most loosely.", "A separate calculation of its harmonic spectrum, by frozen waves, found no imaginary mode at its own wavevectors."]}, "run_times": {"this_property": ["Drawing of randomly displaced supercells: 5 s on 4 vCPUs (AMD EPYC).", "r²SCAN+U single point, 30 runs (spin-polarised): from 89 s (224 atoms, 1 k-point) to 35 min (280 atoms, 4 k-points) on 16 vCPUs, summing to 3.3 h.", "PBEsol+U single point, 2 runs (56 atoms, 3×3×3 k-mesh, spin-polarised): 16 to 19 s each on 16 vCPUs.", "PBEsol+U search for the lowest filling of the orbitals (56 atoms, 4 k-points, spin-polarised, light settings): 2.5 min on 16 vCPUs (AMD EPYC).", "PBEsol+U relaxation, 2 runs (56 atoms, spin-polarised): 49 s (96 k-points, 2 steps) and 58 s (3×3×3 k-mesh, 7 steps) on 16 vCPUs.", "PBEsol+U single point with band energies, 2 runs (56 atoms, 96 k-points, spin-polarised): 96 s (bands at 22 k-points) and 2.7 min (bands at 52 k-points) on 16 vCPUs (Intel Xeon).", "PBEsol+U DFPT permittivity and Born charges with their ground state (56 atoms, 36 k-points, 4×4×4 k-mesh for the field's response in a reduced basis, spin-polarised): 20 min on 32 vCPUs (Intel Xeon).", "phono3py and FourPhonon, phonon Boltzmann transport with three-phonon scattering and randomly sampled four-phonon processes, after a fit of force constants to given forces (28 atoms, 245 three-phonon q-points): 11 min on 16 vCPUs (AMD EPYC).", "Together these used 68 vCPU-hours."]}}